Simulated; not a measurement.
{"formula": "Yb2ZnS4", "space_group": "Pnma", "property": "band gap", "method": {"name": "HSE06, without phonons or spin–orbit coupling", "program": "dft", "known_error": "We have no test on such magnets, and in our tests on 44 magnetic insulators of 3d metals HSE06 missed the measured gap by 0.7 eV on average."}, "notes": ["HSE06 with spin–orbit coupling isn't set up here for magnets.", "Spin–orbit coupling, which is left out, splits a partly filled f shell, and may change this gap markedly.", "Coordinates of k are in the reciprocal axes of the conventional cell.", "The remaining notes are on the crystal's structure and ground state.", "r²SCAN binds trivalent Yb too weakly, by about 0.6 eV for each Yb atom beyond its usual error, and divalent YbCl₂ by 0.4, in our tests against measurement. It also puts Yb's filled 4f levels too high, which narrows the gap of a compound of divalent Yb or closes it.", "r²SCAN can give a metal moments that are too large, or that the real one lacks, and can choose the wrong order."], "caution": "The crystal's structure or ground state is in some doubt; see the notes after the results.", "values": {"band_gap_eV": 1.79, "gap_type": "indirect", "valence_top_at": "Γ", "conduction_bottom_at": "zone-boundary point k = (0.5, 0, 0.5)", "least_direct_gap_eV": 1.83, "least_direct_gap_at": "Γ", "band_gap_with_spin_orbit_eV": null, "sizes_of_the_largest_moments_within_atomic_spheres_μB": {"Yb": 0.97}}, "measured": ["Measured: band gap 2.5 eV (olivine type)."], "structure": {"cell": {"a": 13.395, "b": 7.806, "c": 6.219}, "sites": [["Yb", "4a", 0, 0, 0], ["Yb", "4c", 0.2341, 0.25, 0.4947], ["Zn", "4c", 0.4064, 0.25, 0.91], ["S", "4c", 0.0685, 0.25, 0.7399], ["S", "4c", 0.4095, 0.25, 0.2756], ["S", "8d", 0.168, 0.5133, 0.2422]], "relaxed_in": "r²SCAN", "starting_structure": "a calculated one from the Materials Project"}, "ground_state": {"method": "r²SCAN", "program": "dft", "energy_above_hull_meV_per_atom": 63, "band_gap_eV": 0.0, "band_gap_with_spin_orbit_eV": 0.0, "magnetic_order": "antiferromagnetic", "kind_of_order_is_decided_in_this_method": false}, "notes_on_the_results": {"notes": ["The structure was relaxed as a metal's, since r²SCAN leaves it no gap.", "The remaining notes are on the crystal's structure and ground state.", "Learned potentials relaxed some other structures of this formula and put them higher, and DFT didn't calculate them, so one may still be lower.", "The magnetic order is undecided, since the lowest states are too close to rank with confidence.", "With an open 4f shell on Yb, the crystal may really have a gap: in our tests r²SCAN left none in NaYbS₂, to which HSE06 gave 2.2 eV.", "Spin–orbit coupling takes the ground state's density of states at the Fermi level from 0.30 to 0.40 per eV per atom."]}, "run_times": {"this_property": ["HSE06 single point with band energies, 2 runs (28 atoms, 16 k-points, spin-polarised): 88 min (bands at 4 k-points) and 92 min (bands at 6 k-points) on 32 vCPUs (Intel Xeon)."]}}